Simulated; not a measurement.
{"formula": "La3YTi4O14", "space_group": "R-3m", "property": "surface energy and band edges", "of": {"face": "(2 1 -3 1)", "terminations": ["O, with La2YTiO4 at 0.28 Å beneath it as cut", "O, with 2 O at 0.11 Å beneath it as cut"]}, "method": {"name": "r²SCAN on a slab", "program": "dft"}, "notes": ["The cut parts a slightly buckled plane of atoms, and a face that ends in the whole plane can have very different values.", "The cut breaks 8.6 La–O (2.28 to 2.60 Å), 7.7 Ti–O (1.98 Å) and 3.4 Y–O (2.56 Å) bonds per nm², for the two new faces together.", "The slab's two sides differ, so its energy and stress are their means, and any pair of numbers is in the order of the terminations.", "The slab is bare and stoichiometric. A learned potential (PET-OMat) chose its cut.", "The remaining notes are on the crystal's structure and ground state.", "In a wide-gap oxide of Ti, V, Nb, Ta, Mo or W, the gap in r²SCAN is typically 0 to 15% below the measured edge of absorption, by our tests."], "caution": "Some of these results are doubtful; see the notes after them.", "values": {"mean_surface_energy_J_per_m2": null, "ionisation_energy_eV": null, "electron_affinity_eV": null}, "structure": {"cell": {"a": 7.314, "c": 17.926}, "sites": [["La", "9d", 0.5, 0, 0.5], ["Y", "3a", 0, 0, 0], ["Ti", "3b", 0, 0, 0.5], ["Ti", "9e", 0.5, 0, 0], ["O", "6c", 0, 0, 0.1188], ["O", "18h", 0.1321, 0.8679, 0.441], ["O", "18h", 0.134, 0.866, 0.6902]], "relaxed_in": "r²SCAN", "starting_structure": "a calculated one from the Materials Project", "slab": {"atoms": 176, "thickness_A": 19.0, "surface_cell": {"a": 7.32, "b": 16.36, "gamma": 77.0}}}, "ground_state": {"method": "r²SCAN", "program": "dft", "energy_above_hull_meV_per_atom": 50, "magnetic_order": "none"}, "notes_on_the_results": {"notes": ["As cut, the slab has an electric field inside, from a polar cut or from charge that passes between its sides, and it wasn't relaxed. Another termination of this face needn't have one. Such a field tilts a slab's levels, and makes its energy depend on its thickness. So its figures are unreliable, and none is given as a value."], "on_the_method": {"known_error": "None applies, since it gives no value."}}, "run_times": {"this_property": ["The learned potential PET-OMat, first guess at the structure, which DFT may not use (22 atoms): 15 s on 4 vCPUs (AMD EPYC).", "The learned potential PET-OMat, screening and relaxations of candidate slabs, 6 runs (at most 128 atoms): from 93 s (1 face) to 6.6 min (12 faces) on 16 vCPUs, summing to 18 min.", "r²SCAN single point, 21 runs: from 16 s (22 atoms, 66 k-points) to 5.2 min (110 atoms, 48 k-points, cell with vacuum) on 16 vCPUs, summing to 37 min.", "r²SCAN single point, 4 runs (176 atoms, 32 k-points, cell with vacuum): 7.5 to 8.2 min each on 32 vCPUs (AMD EPYC), summing to 31 min.", "r²SCAN single point, 5 runs (22 atoms): from 11 s (45 k-points) to 26 s (99 k-points) on 4 vCPUs (Intel Xeon), summing to 82 s.", "r²SCAN relaxation in a fixed cell, 2 runs (6 k-points, cell with vacuum): 45 s (66 atoms, 7 steps) and 2.2 min (110 atoms, 14 steps) on 16 vCPUs (AMD EPYC).", "r²SCAN single point with band energies (110 atoms, 6 k-points, bands at 17 k-points, cell with vacuum): 1.8 min on 16 vCPUs (AMD EPYC).", "r²SCAN single point with band energies (22 atoms, 3×3×3 k-mesh, bands at 1 k-point): 5 s on 4 vCPUs (Intel Xeon).", "HSE06 single point with band energies (22 atoms, 3×3×3 k-mesh, bands at 5 k-points): 31 s on 16 vCPUs (AMD EPYC).", "Together these used 33 vCPU-hours.", "These runs were for 9 cuts of its faces together."]}}